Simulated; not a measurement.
{"formula": "Pt2AlSn4", "space_group": "R-3m", "property": "optical response and colour of a metal", "method": {"name": "r²SCAN", "program": "dft", "known_error": "In our tests on 21 metals, its reflectance near 633 nm missed the measured one by 4 percentage points in the median, but by 19 to 28 in copper, TiN and AuAl₂, and in an earlier test by 38 in VN."}, "notes": ["The spectrum is that of independent particles, without local fields or spin–orbit coupling. The free electrons' damping isn't calculated, but taken as 0.1 eV. The transitions between bands are smeared by 0.1 eV, and their lifetimes, which would smooth peaks and dips, are left out.", "A reflectance is a flat surface's at normal incidence, and the colour is that of its mirror reflection in daylight. They and ε are means over polarisations. The film is free-standing and has that mean ε, and the sunlight is AM1.5G. The sphere is far smaller than the wavelength, and a value for a range is a mean over photon energy. The dip is the lowest clear local minimum from 390 to 750 nm, and its place is only rough.", "The lowest plasmon is taken as the first energy at which ε₁ rises through zero with an ε₂ under 2, or under 5 if that zero is sharp. The strongest peak of energy loss can lie far higher. Over 8 eV ε₁ often grazes zero, so the plasmon can be many eV wide, and another zero could have counted. Its energy hasn't been tested against measurement.", "The remaining notes are on the crystal's structure and ground state.", "r²SCAN puts grey tin, the reference for Sn, about 0.1 eV per atom too far below white tin, the metal (against the real difference in Mehl et al., arXiv:2010.07168). So a metal's formation energy can be about 0.1 eV too high for each Sn atom, as our fit to measured intermetallics also finds, with a wide scatter. That changes its energy above the hull only where elemental Sn is a competing phase."], "structure": {"cell": {"a": 4.504, "c": 26.17}, "sites": [["Pt", "6c", 0, 0, 0.0961], ["Al", "3a", 0, 0, 0], ["Sn", "6c", 0, 0, 0.203], ["Sn", "6c", 0, 0, 0.3852]], "relaxed_in": "r²SCAN", "starting_structure": "a calculated one from the Alexandria database"}, "values": {"unscreened_plasma_energy_of_free_electrons_eV": 4.4, "least_unscreened_plasma_energy_over_polarisations_eV": 3.75, "polarisation_of_plasmon_and_onset": "across c", "lowest_plasmon_eV": 14.36, "interband_onset_eV": null, "reflectance_percent": {"450 nm": 66, "550 nm": 64, "633 nm": 61, "650 nm": 61}, "permittivity_at_633_nm": {"ε1": 0.87, "ε2": 31}, "dip_in_reflectance": {"wavelength_nm": 650, "reflectance_percent": 61}, "interband_ε2": {"0.5 eV": 36, "0.75 eV": 44, "1 eV": 59, "1.25 eV": 43, "1.5 eV": 30, "2 eV": 32, "3 eV": 15, "5 eV": 6.8}, "colour_CIELAB": {"L*": 84, "a*": -1, "b*": -1, "C*": 2}, "sunlight_absorbed_by_an_opaque_piece_percent": 36, "daylight_through_a_10_nm_film_percent": 13, "width_of_hyperbolic_range_eV": 0.0, "absorption_of_a_small_sphere_in_water_um2_per_um3": {"400 to 700 nm": 11, "700 to 1350 nm": 3.5}, "mean_interband_ε2_from_800_to_2500_nm": 44}, "ground_state": {"method": "r²SCAN", "program": "dft", "energy_above_hull_meV_per_atom": 87, "magnetic_order": "none"}, "notes_on_the_results": {"notes": ["The free electrons' plasma energy is 4.40 eV (4.7 across c and 3.7 along c). The plasmon is given for light polarised across c, where the crystal conducts best. That polarisation's ε₁ first rises through zero at 0.62 eV, but with an ε₂ of 48 that is too damped to count as a plasmon. The lowest zero that is sharp, or has little loss, is the plasmon at 14.36 eV.", "Up to 8 eV, the mean ε₂ of the transitions between bands has a local peak of 61 at 1.0 eV. For light polarised across c, the ε₂ of the transitions between bands is already over 1 at 0.3 eV, the lowest energy that is looked at, so no onset is given. A clear window, in which it stays under 1 just above the plasmon, is looked for only where the plasmon lies under 5 eV.", "At 633 nm, by axis, ε is −3.0 + 29i across c and 8.7 + 36i along c.", "The absorption of a small sphere of it in water has no strong, clear peak between 0.5 and 5 eV, but rises to 76 μm² per μm³ by 5 eV. The sphere's plasmon needs ε₁ near −3.5 and a small ε₂.", "From 0.99 eV to 2.22 eV, ε₁ is negative for one polarisation and positive for another. But to count as hyperbolic it has to be larger in size than ε₂ in both, and no such range is 0.05 eV wide. Within that stretch it comes nearest at 1.37 eV, where ε is −16 + 37i across c and 12 + 30i along c."]}, "run_times": {"this_property": ["r²SCAN single point with independent-particle optics (7 atoms, 400 k-points, 102 bands, k·p interpolation between the k-points): 39 s on 4 vCPUs (AMD EPYC)."]}}